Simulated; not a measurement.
{"material": "amorphous Hf₁O₁.₇₁N₀.₁₉ on 4H-SiC", "family": "amorphous insulators on GaN and silicon carbide", "design": {"channel": "4H-SiC", "host": "Hf", "guest": null, "share": 0.2, "nitrogen": 0.1}, "what": "one cell of amorphous Hf₁O₁.₇₁N₀.₁₉", "formula": "Hf34N6O59", "method": "Quenched from the melt with the learned potential PET-MAD, which also gave the vibrations, and relaxed with its cell in r²SCAN (our DFT code). The gap with vibrations is from one snapshot, so its difference from the gap at rest is noisy. A gap is at Γ. It passes over one filled level for every 20 anions, and up to as many empty ones that are spread over fewer than ten atoms. The optical permittivity is from r²SCAN in VASP.", "check_against_measurements": {"summary": "Barriers for holes were compared with 18 photoemission values from three groups, mostly of simple oxides on GaN. A change of insulator within one group's values was 0.63 eV off, against 1.03 eV for predicting no change, but among the metal oxides alone it was hardly better than predicting no change. Barriers for electrons failed the same check (1.6 eV off, no better than no change), and oxynitrides, the interface's own dipole and the other properties are unchecked.", "properties": {"barrier for holes": {"bar": "missed, with an error in a change of 0.63 eV, where 0.5 was allowed and predicting no change gives 1.03", "least_change_taken_as_resolved": "0.65 eV"}}, "failed": {"barrier for electrons": "an error in a change of 1.63 eV, against a bar of 0.50 and 1.60 for predicting no change"}}, "known_limit": "Against 12 measured cases on GaN and SiC, ten of this method's conduction edges were within about 0.8 eV, as often high as low. MgO's was about 3 eV too low, and that of an oxide of Al and Ti 1.5 eV too high. So a change in the barrier for electrons between insulators was no better than predicting none.", "caveats": ["By our own rule, a cell is partly crystallised if its cations' strongest Bragg peak is over half a perfect crystal's. Glassy ones have 0.15 to 0.4 of it, and some lie between.", "The hybrid's gaps of these glasses can miss those of real films by about 2 eV either way. Silica's is 9.9 eV against a measured 8.9 (Afanas'ev and Stesmans, 2000), and MgO's barriers on GaN are 2.3 eV for holes and 0.1 for electrons, against a measured 1.2 and 2.8 (Supardan and colleagues, 2019)."], "quench_ps": 13.8, "partly_crystallised": false, "density_g_cm3": 9.613, "optical_permittivity_zz": 4.593, "gap_ev": {"r2scan": 3.711, "hse06": 4.614, "dielectric_dependent_pbe0": 5.096, "dielectric_dependent_pbe0_with_vibrations": 5.151}, "cations": {"Hf": {"anions_around": 6.618, "median_bond_angstrom": 2.122}}, "largest_force_left_ev_angstrom": 0.037, "structure_from_learned_potential": {"lattice_angstrom": [[10.762, 0.0, 0.0], [0.0, 10.762, 0.0], [0.0, 0.0, 10.762]], "sites_fractional": [["O", 0.4274, 0.7097, 0.2682], ["O", 0.1198, 0.2056, 0.6555], ["O", 0.6025, 0.4819, 0.6622], ["Hf", 0.7606, 0.58, 0.2591], ["Hf", 0.747, 0.1939, 0.2241], ["O", 0.6638, 0.2319, 0.3977], ["Hf", 0.6127, 0.5997, 0.5062], ["Hf", 0.0024, 0.7503, 0.0113], ["O", 0.2026, 0.2129, 0.4248], ["O", 0.4399, 0.023, 0.6482], ["Hf", 0.1083, 0.842, 0.5397], ["N", 0.5912, 0.5955, 0.892], ["O", 0.8675, 0.4059, 0.9179], ["Hf", 0.865, 0.3424, 0.4144], ["O", 0.7467, 0.9774, 0.3942], ["O", 0.9613, 0.7469, 0.6283], ["O", 0.5083, 0.9196, 0.433], ["Hf", 0.5254, 0.443, 0.012], ["O", 0.9072, 0.6931, 0.3706], ["O", 0.232, 0.8267, 0.6813], ["Hf", 0.3038, 0.1633, 0.6031], ["Hf", 0.2143, 0.4986, 0.8662], ["O", 0.3863, 0.024, 0.9535], ["O", 0.0949, 0.0999, 0.9849], ["O", 0.3066, 0.6712, 0.8659], ["O", 0.6985, 0.8752, 0.8794], ["N", 0.4671, 0.8272, 0.7736], ["O", 0.6619, 0.7217, 0.3742], ["Hf", 0.2989, 0.8699, 0.8578], ["O", 0.1992, 0.6456, 0.23], ["Hf", 0.5138, 0.3246, 0.7187], ["O", 0.6991, 0.9483, 0.6505], ["Hf", 0.821, 0.8209, 0.7341], ["O", 0.8592, 0.1656, 0.0706], ["Hf", 0.9548, 0.4476, 0.0812], ["Hf", 0.558, 0.8493, 0.2567], ["Hf", 0.7491, 0.5281, 0.796], ["Hf", 0.8607, 0.8586, 0.3117], ["O", 0.7287, 0.7948, 0.171], ["Hf", 0.3953, 0.8505, 0.5771], ["O", 0.4064, 0.3338, 0.5641], ["O", 0.4025, 0.2719, 0.0062], ["Hf", 0.4673, 0.3241, 0.3835], ["Hf", 0.0058, 0.3382, 0.7244], ["Hf", 0.3189, 0.0434, 0.3386], ["Hf", 0.0284, 0.0445, 0.8065], ["O", 0.1396, 0.3237, 0.8817], ["O", 0.6188, 0.1099, 0.9279], ["O", 0.9602, 0.8981, 0.1462], ["O", 0.3981, 0.4556, 0.8155], ["O", 0.9024, 0.1851, 0.8116], ["O", 0.6177, 0.1749, 0.6723], ["N", 0.0316, 0.4301, 0.4295], ["O", 0.2764, 0.8324, 0.4225], ["O", 0.4155, 0.9689, 0.2021], ["O", 0.5706, 0.4769, 0.3719], ["Hf", 0.4919, 0.1186, 0.0911], ["Hf", 0.0301, 0.1147, 0.4868], ["O", 0.6405, 0.3636, 0.864], ["O", 0.9084, 0.2384, 0.5663], ["Hf", 0.4624, 0.6331, 0.758], ["O", 0.8827, 0.4735, 0.6697], ["N", 0.4375, 0.6627, 0.5585], ["O", 0.9672, 0.8803, 0.8691], ["O", 0.9031, 0.6252, 0.1289], ["O", 0.1203, 0.4904, 0.7118], ["O", 0.3169, 0.4464, 0.3521], ["O", 0.1883, 0.8097, 0.0127], ["O", 0.1808, 0.0723, 0.2265], ["O", 0.6338, 0.5595, 0.1211], ["O", 0.0921, 0.3436, 0.146], ["O", 0.6388, 0.0445, 0.1868], ["O", 0.4409, 0.1404, 0.4561], ["O", 0.1364, 0.6583, 0.4921], ["O", 0.408, 0.2094, 0.2428], ["O", 0.3639, 0.2197, 0.7702], ["O", 0.8394, 0.6793, 0.8871], ["Hf", 0.3237, 0.6922, 0.1043], ["Hf", 0.263, 0.1805, 0.9221], ["O", 0.9878, 0.9852, 0.6341], ["O", 0.2125, 0.0162, 0.5199], ["O", 0.3616, 0.52, 0.0563], ["N", 0.933, 0.1729, 0.3173], ["Hf", 0.6206, 0.0639, 0.5056], ["O", 0.4955, 0.7915, 0.0622], ["Hf", 0.1575, 0.3567, 0.3179], ["Hf", 0.2948, 0.6396, 0.3883], ["Hf", 0.9633, 0.5856, 0.524], ["Hf", 0.0177, 0.0807, 0.1549], ["N", 0.8273, 0.3988, 0.2241], ["O", 0.0101, 0.9357, 0.401], ["O", 0.719, 0.6795, 0.6656], ["O", 0.0805, 0.5767, 0.9794], ["Hf", 0.7611, 0.2298, 0.9274], ["O", 0.2134, 0.0332, 0.7936], ["O", 0.7889, 0.5142, 0.4522], ["Hf", 0.6591, 0.7347, 0.9996], ["Hf", 0.5734, 0.9928, 0.7872], ["O", 0.6286, 0.2821, 0.0988]]}, "structure_after_r2scan": {"lattice_angstrom": [[10.506, -0.175, 0.164], [-0.175, 10.822, 0.05], [0.164, 0.05, 10.788]], "sites_fractional": [["O", 0.436, 0.7043, 0.2664], ["O", 0.1063, 0.1922, 0.6577], ["O", 0.6023, 0.4857, 0.6611], ["Hf", 0.7316, 0.5616, 0.251], ["Hf", 0.7506, 0.1864, 0.2339], ["O", 0.6627, 0.2346, 0.4027], ["Hf", 0.6341, 0.6094, 0.5135], ["Hf", 0.993, 0.7517, 0.0127], ["O", 0.2001, 0.2096, 0.4294], ["O", 0.4421, 0.0178, 0.6449], ["Hf", 0.1045, 0.8366, 0.5272], ["N", 0.5845, 0.5978, 0.8877], ["O", 0.8662, 0.4057, 0.9243], ["Hf", 0.8679, 0.3525, 0.4186], ["O", 0.7712, 0.9996, 0.3781], ["O", 0.9847, 0.7291, 0.6646], ["O", 0.5312, 0.9126, 0.4325], ["Hf", 0.5033, 0.4443, 0.9998], ["O", 0.9513, 0.7441, 0.4326], ["O", 0.231, 0.834, 0.6718], ["Hf", 0.3002, 0.1515, 0.6098], ["Hf", 0.2021, 0.497, 0.8646], ["O", 0.3752, 0.0231, 0.9569], ["O", 0.085, 0.085, 0.9831], ["O", 0.2886, 0.6675, 0.839], ["O", 0.7057, 0.8793, 0.8677], ["N", 0.4679, 0.8255, 0.7721], ["O", 0.6957, 0.7293, 0.3701], ["Hf", 0.292, 0.8662, 0.8482], ["O", 0.1971, 0.6466, 0.2429], ["Hf", 0.5162, 0.3219, 0.7174], ["O", 0.7037, 0.9504, 0.6392], ["Hf", 0.8367, 0.8296, 0.7239], ["O", 0.8638, 0.1552, 0.0814], ["Hf", 0.9519, 0.4564, 0.0874], ["Hf", 0.5556, 0.8569, 0.2505], ["Hf", 0.75, 0.5293, 0.804], ["Hf", 0.8609, 0.8479, 0.3144], ["O", 0.7199, 0.7988, 0.1575], ["Hf", 0.3998, 0.8469, 0.5689], ["O", 0.4076, 0.3235, 0.5648], ["O", 0.3986, 0.2715, 0.011], ["Hf", 0.4711, 0.322, 0.3858], ["Hf", 0.9937, 0.3272, 0.7253], ["Hf", 0.299, 0.0525, 0.3364], ["Hf", 0.026, 0.0462, 0.8048], ["O", 0.1355, 0.3151, 0.8747], ["O", 0.6162, 0.1059, 0.9266], ["O", 0.9614, 0.8886, 0.1471], ["O", 0.3926, 0.4513, 0.8171], ["O", 0.8932, 0.1786, 0.8189], ["O", 0.6174, 0.174, 0.6684], ["N", 0.0423, 0.4326, 0.4297], ["O", 0.2811, 0.8342, 0.4193], ["O", 0.4021, 0.967, 0.2092], ["O", 0.5828, 0.4826, 0.3767], ["Hf", 0.4876, 0.1156, 0.0916], ["Hf", 0.0206, 0.115, 0.4864], ["O", 0.6369, 0.3618, 0.8655], ["O", 0.8957, 0.2352, 0.5661], ["Hf", 0.458, 0.6329, 0.7521], ["O", 0.8701, 0.4591, 0.6697], ["N", 0.4483, 0.6633, 0.5523], ["O", 0.9684, 0.8795, 0.8689], ["O", 0.8989, 0.6295, 0.1521], ["O", 0.1064, 0.4857, 0.7091], ["O", 0.3211, 0.4389, 0.3484], ["O", 0.1883, 0.8045, 0.0115], ["O", 0.1962, 0.1231, 0.1981], ["O", 0.6145, 0.5462, 0.1139], ["O", 0.0979, 0.3681, 0.137], ["O", 0.6307, 0.0392, 0.1886], ["O", 0.4344, 0.1293, 0.4527], ["O", 0.1599, 0.6515, 0.5114], ["O", 0.4192, 0.2129, 0.2463], ["O", 0.3651, 0.2147, 0.7738], ["O", 0.8339, 0.676, 0.9037], ["Hf", 0.3172, 0.6968, 0.1097], ["Hf", 0.2572, 0.175, 0.9292], ["O", 0.9698, 0.968, 0.6307], ["O", 0.201, 0.0141, 0.5186], ["O", 0.3415, 0.5296, 0.044], ["N", 0.9519, 0.1971, 0.3177], ["Hf", 0.6244, 0.065, 0.5037], ["O", 0.4858, 0.7991, 0.0558], ["Hf", 0.1529, 0.3446, 0.3102], ["Hf", 0.3037, 0.6266, 0.3913], ["Hf", 0.9819, 0.5809, 0.5464], ["Hf", 0.0203, 0.0735, 0.167], ["N", 0.8166, 0.3942, 0.2278], ["O", 0.0303, 0.9639, 0.3635], ["O", 0.7307, 0.6816, 0.6661], ["O", 0.0705, 0.5805, 0.9779], ["Hf", 0.7571, 0.2323, 0.9464], ["O", 0.2139, 0.0356, 0.7863], ["O", 0.8097, 0.5321, 0.4472], ["Hf", 0.6524, 0.744, 0.9887], ["Hf", 0.5791, 0.9939, 0.7811], ["O", 0.6356, 0.2668, 0.1015]]}, "run_times": ["r²SCAN and HSE06 on the channel's crystal in our DFT code (8 atoms): 8 s on 16 vCPUs (Intel Xeon).", "melt, quench and vibrations of the glass with PET-MAD, 6 runs (99 atoms): 1,754 to 2,446 s each on 4 vCPUs (AMD EPYC).", "r²SCAN relaxation of the glass in our DFT code, 6 runs (99 atoms): 129 to 827 s each on 16 vCPUs (AMD EPYC, Intel Xeon).", "levels of the glass in our DFT code, once with HSE06 and twice with dielectric-dependent PBE0, 6 runs (99 atoms): 423 to 873 s each on 16 vCPUs (AMD EPYC, Intel Xeon).", "melt and quench of the insulator on the channel with PET-MAD, 10 runs (275 atoms): 788 to 2,543 s each on 16 vCPUs (AMD EPYC, Intel Xeon).", "r²SCAN relaxation of the stack in our DFT code, 10 runs (371 atoms): 254 to 537 s each on 16 vCPUs (AMD EPYC, Intel Xeon)."]}